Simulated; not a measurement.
{"formula": "RbV2SbO8", "space_group": "Pnma", "property": "electric field gradients and quadrupole couplings", "method": {"name": "r²SCAN", "program": "dft", "known_error": "In our tests on 74 crystals, 83 quadrupole couplings of various elements lay typically 10% from the measured ones, and within 25% four times in five, though small ones can be far off."}, "notes": ["The gradients are for atoms at rest. Vzz is the tensor's principal value of largest size. A coupling is the size of eQVzz/h, for the isotope's tabulated quadrupole moment Q (Stone, IAEA, INDC(NDS)-0833, 2021). A site's number counts its element's sites in the structure's order.", "Spin–orbit coupling is left out, which can move the gradients at and beside Sb. In our tests it moved some heavy elements' by next to nothing, and Bi's in Bi₂Se₃ by over half.", "The remaining notes are on the crystal's structure and ground state.", "In a chromate or an alkali metal's vanadate, the gap in r²SCAN can be too wide, as four were by 15 to 23% in our tests."], "values": {"sites": {"Rb": {"Vzz_1e21_V_per_m2": 2.36, "asymmetry": 0.44, "isotope": "87Rb", "quadrupole_coupling_size_MHz": 7.6, "highest_NQR_line_MHz": 3.92}, "V1": {"Vzz_1e21_V_per_m2": 1.21, "asymmetry": 0.46, "isotope": "51V", "quadrupole_coupling_size_MHz": 1.53, "highest_NQR_line_MHz": 0.32}, "V2": {"Vzz_1e21_V_per_m2": 2.99, "asymmetry": 0.44, "isotope": "51V", "quadrupole_coupling_size_MHz": 3.76, "highest_NQR_line_MHz": 0.789}, "Sb": {"Vzz_1e21_V_per_m2": 1.49, "asymmetry": 0.42, "Vzz_axis": "towards a neighbouring O", "isotope": "121Sb", "quadrupole_coupling_size_MHz": 19.6, "highest_NQR_line_MHz": 5.69}, "O1": {"Vzz_1e21_V_per_m2": -1.24, "asymmetry": 0.22, "isotope": "17O", "quadrupole_coupling_size_MHz": 0.769, "highest_NQR_line_MHz": 0.228}, "O2": {"Vzz_1e21_V_per_m2": 8.47, "asymmetry": 0.2, "isotope": "17O", "quadrupole_coupling_size_MHz": 5.24, "highest_NQR_line_MHz": 1.56}, "O3": {"Vzz_1e21_V_per_m2": -0.59, "asymmetry": 0.69, "isotope": "17O", "quadrupole_coupling_size_MHz": 0.365, "highest_NQR_line_MHz": 0.102}, "O4": {"Vzz_1e21_V_per_m2": 8.27, "asymmetry": 0.41, "isotope": "17O", "quadrupole_coupling_size_MHz": 5.12, "highest_NQR_line_MHz": 1.49}, "O5": {"Vzz_1e21_V_per_m2": 9.0, "asymmetry": 0.21, "isotope": "17O", "quadrupole_coupling_size_MHz": 5.57, "highest_NQR_line_MHz": 1.66}, "O6": {"Vzz_1e21_V_per_m2": 8.31, "asymmetry": 0.22, "isotope": "17O", "quadrupole_coupling_size_MHz": 5.15, "highest_NQR_line_MHz": 1.53}}}, "structure": {"cell": {"a": 14.912, "b": 5.563, "c": 8.754}, "sites": [["Rb", "4c", 0.1118, 0.25, 0.0511], ["V", "4c", 0.2164, 0.25, 0.4823], ["V", "4c", 0.4784, 0.25, 0.7952], ["Sb", "4c", 0.3752, 0.25, 0.1734], ["O", "4c", 0.1315, 0.25, 0.3718], ["O", "4c", 0.3156, 0.25, 0.3744], ["O", "4c", 0.3945, 0.25, 0.6801], ["O", "4c", 0.4448, 0.25, 0.9827], ["O", "8d", 0.0437, 0.5022, 0.7561], ["O", "8d", 0.2105, 0.508, 0.5978]], "relaxed_in": "r²SCAN", "starting_structure": "a measured one from the Crystallography Open Database"}, "ground_state": {"method": "r²SCAN", "program": "dft", "energy_above_hull_meV_per_atom": 0, "magnetic_order": "none"}, "notes_on_the_results": {"notes": ["By Löwdin's projections, Sb's p orbital along the axis of Vzz holds 0.57 electrons, and the two across it 0.57 each on average. These counts move charge from anions to cations, so they compare only between sites with like neighbours, and to about 0.03 electron. In our tests an imbalance of under 0.2 electron followed the gradient poorly."]}, "run_times": {"this_property": ["r²SCAN single point with electric field gradients (48 atoms, 60 k-points): 28 s on 16 vCPUs (AMD EPYC).", "r²SCAN single point (48 atoms, 60 k-points): 40 s on 16 vCPUs (AMD EPYC).", "Together these used 18 vCPU-minutes."]}}